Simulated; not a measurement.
{"formula": "Ag2InGaO4", "space_group": "P-3m1", "property": "Bader charges", "method": {"name": "r²SCAN, with Bader's analysis of the density", "program": "our DFT code", "known_error": "In our tests on over 100 crystals, our DFT code's and VASP's mean charges of an element differed by 0.01 e in the median, and by about 0.3 e at most, in perchlorates, where our DFT code's match a calculation with all the electrons."}, "notes": ["A Bader charge is not an oxidation state: in a salt it's usually smaller, and in an alloy it also counts how the atoms share the space.", "Our own script averages the atoms' charges, and gives any maximum of the density on a bond between two like atoms of a non-metal or metalloid to those atoms.", "The remaining notes are on the crystal's structure and ground state.", "r²SCAN puts Cu's and Ag's filled d levels too high, so such a compound's gap is typically 0.8 to 1.5 eV too narrow, and can close."], "structure": {"cell": {"a": 3.129, "c": 12.581}, "sites": [["Ag", "2d", "1/3", "2/3", 0.2575], ["In", "1a", 0, 0, 0], ["Ga", "1b", 0, 0, 0.5], ["O", "2d", "1/3", "2/3", 0.0915], ["O", "2d", "1/3", "2/3", 0.4242]], "relaxed_in": "r²SCAN", "starting_structure": "a calculated one from the Open Quantum Materials Database"}, "values": {"mean_charges_e": {"Ag": 0.52, "In": 1.94, "Ga": 1.97, "O": -1.24}, "mean_basin_volumes_Å3": {"Ag": 19.4, "In": 10.9, "Ga": 7.8, "O": 12.3}}, "ground_state": {"method": "r²SCAN", "program": "our DFT code", "energy_above_hull_meV_per_atom": 49, "magnetic_order": "none"}, "run_times": {"this_property": ["Our DFT code, r²SCAN single point with Bader charges (8 atoms, 432 k-points): 8 s on 4 vCPUs (AMD EPYC)."]}}